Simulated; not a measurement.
{"subject": "A step of wet etching: the Si–N bond of SiF₃–N(SiH₃)₂, attacked in water by H₂PO₄⁻, with 3 further water molecules", "context": "The cluster is a free molecule that stands for one site of silicon nitride, with no lattice to hold it. The etchant is met in hot phosphoric acid. Clusters and etchants are crossed systematically, so this needn't be a workable etch, and one step's rate isn't a film's etch rate.", "cluster_smiles": "F[Si:1](F)(F)[N:2]([SiH3])[SiH3]", "etchant_smiles": "[O-:3]P(O)(O)=O", "numbered_atoms": "1 is the centre, 2 leaves it, and 3 or an atom like it attacks. Protons on N, O, S and halogens are free to move, so the names are of the starting forms.", "total_charge": -1, "method": {"search": "A learned potential (OrbMol-v2), with a correction for the solvent that we fitted to DFT, searched at random for the complexes, intermediates and saddles, with protons passing directly or by way of the other molecules. It kept only paths on which the named etchant breaks the named bond, though a water may bind the centre too, and which leave the cluster's other bonds whole. So an attack by another of the molecules, on another bond or on a capping group may be faster. Most of that search ran on a quicker network that we taught to copy the potential, which then refined the lowest. All structures are closed shells, so no path by way of radicals, or of the solid's own electrons and holes, was searched.", "structures_and_vibrations": "B3LYP-D4 in PySCF, in a C-PCM continuum of water with SMD's radii (but at least 2 Å for metals), then converged the lowest candidates, followed each saddle downhill to both its ends by relaxations in short steps, and gave the vibrations, by differences of its forces. Its basis is def2-SVP on H to F, and def2-TZVP on heavier atoms without the main groups' f functions, with diffuse functions on N, chalcogens and halogens. Every structure, vibration and energy here is from DFT or beyond. ", "energies": "Final energies are single points by PySCF, in the def2-TZVPD basis with density fitting, in SMD's continuum of water at 25 °C, with SMD18's radii for Br and I and at least 2 Å for each metal. Elements past Kr have def2's scalar-relativistic core potentials, and there is no other relativity, no spin–orbit coupling and no counterpoise correction. The second continuum is C-PCM, with 1.2 times the van der Waals radii (1.32 Å for H, and at least 2.4 Å for metals) and no surface tensions. The values in a vacuum are on the same structures. There most ions with two or more negative charges don't bind their last electrons, which only the basis holds in. CCSD(T) is a composite estimate of its basis limit in a vacuum, with ωB97M-V's solvation energy added: Hartree–Fock in quadruple zeta, MP2's correlation extrapolated from triple and quadruple zeta (both by PySCF), and Psi4's DLPNO-CCSD(T) less its local MP2 in triple zeta, with its normal cut-offs, but for a tight one on pairs and looser ones on triples. The bases are jun-cc-pV(n+d)Z for H, B to F and Al to Cl, cc-pwCVnZ for the d block, and aug-cc-pwCVnZ less its highest diffuse shell for the heavier p block, with core potentials from Cu on. The d block's outer cores and the heavier p block's d shells are correlated, and other cores are frozen. On 14 small reactions of ours, the local approximation was 0.014 eV (0.6% of their mean size) from canonical CCSD(T) on average, and at most 0.04 eV (3%), and bound every complex a little too weakly.", "charges_and_bond_orders": "Charges, Wiberg's bond orders (both in intrinsic atomic orbitals) and frontier levels are ωB97M-V's in SMD. Atoms are numbered by their lines in that point's own structure, and angles are in degrees.", "free_energies": "A free energy adds to each method's energy the zero-point and thermal terms of a rigid rotor and harmonic oscillator, with Grimme's free-rotor entropy for soft modes, at 1 mol/L. Each state is the lowest arrangement that was found for it, with no symmetry number or entropy of conformers, so values are for one bond. Changes of conformer and of hydrogen bonds, the moves of protons away from an intermediate's centre or within the reactants' and products' complexes, and a metal's uptake of water are all taken to be fast.", "barriers_and_rates": "The barrier is the largest rise in free energy along the path, from the separate reactants, their complex, or any intermediate that is reached before that rise's top. B3LYP-D4, with estimated thermal terms, judges which minima off the path are so reached. But where such a minimum seemed deep enough to raise the barrier, and its way in lay within about 30 kJ/mol of that top, ωB97M-V at 25 °C settles it for all methods. Every method's barrier is along the path that is lowest by ωB97M-V, which needn't be its own lowest. Rates are Eyring's, with no tunnelling or recrossing. The continuum is that of pure water at 25 °C at every temperature, which is a rough stand-in for a hot or concentrated bath, and its own entropy is counted in the energy. Bringing molecules together costs a gas's entropy here, so a barrier from the separate reactants probably grows too fast with temperature, by roughly 15 kJ/mol in 100 K, and these rates give no reliable activation energy."}, "known_errors": "These calculations missed their check against measurements, in every method. On 31 measured rates of molecules in water, ωB97M-V's barriers are 13 kJ/mol (17%) off on average, which is over a hundredfold in rate. It orders 49 of 53 clearly different pairs of molecules' rates rightly, but its differences are about as far off as the measured ones are large. Against 19 etch rates of Si, Ge and their compounds, each taken as one site's barrier, it's 27 kJ/mol (30%) off, and orders only 16 of 21 clear pairs rightly, so it doesn't predict selectivities. Its 22 activation energies are 30 kJ/mol (51%) too low on average. No molecule tested an oxidation, fluoride's attack on Si, or any bond of Si or Ge but Si–O, and nothing tested HfO₂, ZrO₂, a low-k film or any III–V compound but AlN. For Si–N bonds, ωB97M-V's barriers are 38 kJ/mol (40%) too low on average against six etch rates of silicon nitride, and they wrongly make it faster than silica in dilute HF. In our own tests, three new searches in place of the one, with an earlier and less thorough way of following them up, moved 102 barriers by 4 kJ/mol (6%) on average, 13 of them by over 10, and by at most 26. Converging and vibrating the structures again in a triple-zeta basis on every atom moved 21 smaller cases' barriers by 1.2 kJ/mol (1.4%) on average, and by at most 4. The forces leave out the grid's response. Adding it, on a finer grid, moved 34 structures' free energies by 0.3 kJ/mol on average (0.4% of a typical barrier), and by at most 3.", "separate_reactants": {"about": "The zero of every level is the cluster alone at 1 mol/L, and the etchant together with its waters at 1 mol/L, each in the continuum.", "cluster": {"centre": "Si2", "centre's_charge": 2.08, "centre's_neighbours": [{"atoms": "Si2–N5", "group": "N(Si)(Si), which leaves", "length_ang": 1.675, "bond_order": 0.83, "charge": -1.36, "hydrogen_bonds_accepted": 0}, {"atoms": "Si2–F1", "group": "F", "length_ang": 1.591, "bond_order": 0.66, "charge": -0.56, "hydrogen_bonds_accepted": 0, "angle_from_the_leaving_atom": 114}, {"atoms": "Si2–F3", "group": "F", "length_ang": 1.592, "bond_order": 0.65, "charge": -0.56, "hydrogen_bonds_accepted": 0, "angle_from_the_leaving_atom": 110}, {"atoms": "Si2–F4", "group": "F", "length_ang": 1.592, "bond_order": 0.66, "charge": -0.56, "hydrogen_bonds_accepted": 0, "angle_from_the_leaving_atom": 114}], "highest_filled_eV": -10.519, "lowest_empty_eV": 0.73}, "etchant_with_its_waters": {"molecules": "H₂PO₄⁻ + 3 H₂O", "highest_filled_eV": -10.132}}, "mechanism": "associative: the centre takes a new group, and the bond breaks afterwards", "lowest_path_found": [{"point": "the reactants' complex", "molecules": "Si₃H₆NF₃ + H₂PO₄⁻ + 3 H₂O", "free_energy_at_25_C_kJ_per_mol": {"ωB97M-V": 27.2, "PBE0-D3(BJ)": 32.8, "r²SCAN-D4": 27.6, "LC-ωPBE-D3(BJ)": 29.5, "ωB97M-V in C-PCM": 32.9}, "energy_without_thermal_terms_by_ωB97M-V_kJ_per_mol": -30.7, "centre": "Si2", "centre's_charge": 2.04, "centre's_neighbours": [{"atoms": "Si2–N5", "group": "N(Si)(Si), which leaves", "length_ang": 1.682, "bond_order": 0.82, "charge": -1.35, "hydrogen_bonds_accepted": 0}, {"atoms": "Si2–F1", "group": "F", "length_ang": 1.593, "bond_order": 0.65, "charge": -0.56, "hydrogen_bonds_accepted": 0, "angle_from_the_leaving_atom": 119}, {"atoms": "Si2–F3", "group": "F", "length_ang": 1.61, "bond_order": 0.62, "charge": -0.58, "hydrogen_bonds_accepted": 0, "angle_from_the_leaving_atom": 107}, {"atoms": "Si2–F4", "group": "F", "length_ang": 1.59, "bond_order": 0.65, "charge": -0.56, "hydrogen_bonds_accepted": 0, "angle_from_the_leaving_atom": 116}]}, {"point": "saddle 1", "what": "Between the two ends of its descents, Si2–O8 forms.", "unstable_mode_per_cm": "80i", "that_mode_mostly_changes": ["Si2–O8"], "free_energy_at_25_C_kJ_per_mol": {"ωB97M-V": 34.1, "PBE0-D3(BJ)": 40.5, "r²SCAN-D4": 34.7, "LC-ωPBE-D3(BJ)": 35.3, "ωB97M-V in C-PCM": 40.1}, "energy_without_thermal_terms_by_ωB97M-V_kJ_per_mol": -30.3, "centre": "Si2", "centre's_charge": 2.01, "centre's_neighbours": [{"atoms": "Si2–N5", "group": "N(Si)(Si), which leaves", "length_ang": 1.692, "bond_order": 0.8, "charge": -1.35, "hydrogen_bonds_accepted": 0}, {"atoms": "Si2–F1", "group": "F", "length_ang": 1.602, "bond_order": 0.64, "charge": -0.57, "hydrogen_bonds_accepted": 0, "angle_from_the_leaving_atom": 122}, {"atoms": "Si2–F3", "group": "F", "length_ang": 1.634, "bond_order": 0.59, "charge": -0.6, "hydrogen_bonds_accepted": 0, "angle_from_the_leaving_atom": 101}, {"atoms": "Si2–F4", "group": "F", "length_ang": 1.602, "bond_order": 0.64, "charge": -0.57, "hydrogen_bonds_accepted": 0, "angle_from_the_leaving_atom": 119}, {"atoms": "Si2–O8", "group": "OH(P)", "length_ang": 2.286, "bond_order": 0.19, "charge": -0.83, "hydrogen_bonds_accepted": 0, "angle_from_the_leaving_atom": 85}]}, {"point": "intermediate 1", "what": "an adduct", "molecules": "Si₃H₈PNO₄F₃⁻ + 3 H₂O", "free_energy_at_25_C_kJ_per_mol": {"ωB97M-V": 33.6, "PBE0-D3(BJ)": 38.2, "r²SCAN-D4": 30.5, "LC-ωPBE-D3(BJ)": 32.7, "ωB97M-V in C-PCM": 38.1}, "energy_without_thermal_terms_by_ωB97M-V_kJ_per_mol": -30.4, "centre": "Si2", "centre's_charge": 1.98, "centre's_neighbours": [{"atoms": "Si2–N5", "group": "N(Si)(Si), which leaves", "length_ang": 1.714, "bond_order": 0.76, "charge": -1.34, "hydrogen_bonds_accepted": 0}, {"atoms": "Si2–F1", "group": "F", "length_ang": 1.62, "bond_order": 0.62, "charge": -0.58, "hydrogen_bonds_accepted": 0, "angle_from_the_leaving_atom": 123}, {"atoms": "Si2–F3", "group": "F", "length_ang": 1.674, "bond_order": 0.54, "charge": -0.61, "hydrogen_bonds_accepted": 0, "angle_from_the_leaving_atom": 96}, {"atoms": "Si2–F4", "group": "F", "length_ang": 1.621, "bond_order": 0.61, "charge": -0.59, "hydrogen_bonds_accepted": 0, "angle_from_the_leaving_atom": 120}, {"atoms": "Si2–O8", "group": "OH(P)", "length_ang": 1.962, "bond_order": 0.35, "charge": -0.82, "hydrogen_bonds_accepted": 0, "angle_from_the_leaving_atom": 90}]}, {"point": "saddle 2", "what": "Between the two ends of its descents, H28 moves from O8 to O14.", "unstable_mode_per_cm": "482i", "that_mode_mostly_changes": ["O14–H28", "O8–H28"], "free_energy_at_25_C_kJ_per_mol": {"ωB97M-V": 33.9, "PBE0-D3(BJ)": 35.7, "r²SCAN-D4": 26.6, "LC-ωPBE-D3(BJ)": 30.4, "ωB97M-V in C-PCM": 41.9}, "energy_without_thermal_terms_by_ωB97M-V_kJ_per_mol": -26.4, "centre": "Si2", "centre's_charge": 1.97, "centre's_neighbours": [{"atoms": "Si2–N5", "group": "N(Si)(Si), which leaves", "length_ang": 1.722, "bond_order": 0.75, "charge": -1.34, "hydrogen_bonds_accepted": 0}, {"atoms": "Si2–F1", "group": "F", "length_ang": 1.627, "bond_order": 0.61, "charge": -0.59, "hydrogen_bonds_accepted": 0, "angle_from_the_leaving_atom": 124}, {"atoms": "Si2–F3", "group": "F", "length_ang": 1.688, "bond_order": 0.52, "charge": -0.62, "hydrogen_bonds_accepted": 0, "angle_from_the_leaving_atom": 94}, {"atoms": "Si2–F4", "group": "F", "length_ang": 1.629, "bond_order": 0.6, "charge": -0.59, "hydrogen_bonds_accepted": 0, "angle_from_the_leaving_atom": 120}, {"atoms": "Si2–O8", "group": "OH(P)", "length_ang": 1.89, "bond_order": 0.41, "charge": -0.86, "hydrogen_bonds_accepted": 0, "angle_from_the_leaving_atom": 92}], "other_changing_bonds": [{"atoms": "O8–H28", "length_ang": 1.166, "bond_order": 0.46}, {"atoms": "O14–H28", "length_ang": 1.262, "bond_order": 0.37}]}, {"point": "intermediate 2", "what": "an adduct", "molecules": "Si₃H₈PNO₄F₃⁻ + 3 H₂O", "free_energy_at_25_C_kJ_per_mol": {"ωB97M-V": -22.5, "PBE0-D3(BJ)": -18.9, "r²SCAN-D4": -23.2, "LC-ωPBE-D3(BJ)": -25.5, "ωB97M-V in C-PCM": -22.7}, "energy_without_thermal_terms_by_ωB97M-V_kJ_per_mol": -89.1, "centre": "Si2", "centre's_charge": 1.95, "centre's_neighbours": [{"atoms": "Si2–N5", "group": "N(Si)(Si), which leaves", "length_ang": 1.738, "bond_order": 0.73, "charge": -1.33, "hydrogen_bonds_accepted": 0}, {"atoms": "Si2–F1", "group": "F", "length_ang": 1.733, "bond_order": 0.46, "charge": -0.6, "hydrogen_bonds_accepted": 1, "angle_from_the_leaving_atom": 91}, {"atoms": "Si2–F3", "group": "F", "length_ang": 1.7, "bond_order": 0.5, "charge": -0.62, "hydrogen_bonds_accepted": 0, "angle_from_the_leaving_atom": 92}, {"atoms": "Si2–F4", "group": "F", "length_ang": 1.637, "bond_order": 0.6, "charge": -0.6, "hydrogen_bonds_accepted": 0, "angle_from_the_leaving_atom": 122}, {"atoms": "Si2–O8", "group": "O(P)", "length_ang": 1.69, "bond_order": 0.62, "charge": -0.97, "hydrogen_bonds_accepted": 0, "angle_from_the_leaving_atom": 124}]}, {"point": "saddle 3", "what": "Between the two ends of its descents, Si2–O14 forms.", "unstable_mode_per_cm": "83i", "that_mode_mostly_changes": ["Si2–O14"], "free_energy_at_25_C_kJ_per_mol": {"ωB97M-V": 8.5, "PBE0-D3(BJ)": 17.9, "r²SCAN-D4": 12.6, "LC-ωPBE-D3(BJ)": 9.2, "ωB97M-V in C-PCM": 3.5}, "energy_without_thermal_terms_by_ωB97M-V_kJ_per_mol": -54.5, "centre": "Si2", "centre's_charge": 1.94, "centre's_neighbours": [{"atoms": "Si2–N5", "group": "N(Si)(Si), which leaves", "length_ang": 1.752, "bond_order": 0.72, "charge": -1.32, "hydrogen_bonds_accepted": 0}, {"atoms": "Si2–F1", "group": "F", "length_ang": 1.652, "bond_order": 0.56, "charge": -0.58, "hydrogen_bonds_accepted": 1, "angle_from_the_leaving_atom": 109}, {"atoms": "Si2–F3", "group": "F", "length_ang": 1.685, "bond_order": 0.52, "charge": -0.61, "hydrogen_bonds_accepted": 0, "angle_from_the_leaving_atom": 91}, {"atoms": "Si2–F4", "group": "F", "length_ang": 1.673, "bond_order": 0.56, "charge": -0.59, "hydrogen_bonds_accepted": 1, "angle_from_the_leaving_atom": 150}, {"atoms": "Si2–O12", "group": "O(P)", "length_ang": 1.766, "bond_order": 0.51, "charge": -0.96, "hydrogen_bonds_accepted": 0, "angle_from_the_leaving_atom": 89}, {"atoms": "Si2–O14", "group": "OH₂", "length_ang": 2.891, "bond_order": 0.07, "charge": -0.8, "hydrogen_bonds_accepted": 0, "angle_from_the_leaving_atom": 79}]}, {"point": "intermediate 3", "what": "an adduct", "molecules": "Si₃H₁₀PNO₅F₃⁻ + 2 H₂O", "free_energy_at_25_C_kJ_per_mol": {"ωB97M-V": -4.8, "PBE0-D3(BJ)": 4.9, "r²SCAN-D4": -3.8, "LC-ωPBE-D3(BJ)": -6.9, "ωB97M-V in C-PCM": -10.3}, "energy_without_thermal_terms_by_ωB97M-V_kJ_per_mol": -79.3, "centre": "Si2", "centre's_charge": 1.89, "centre's_neighbours": [{"atoms": "Si2–N5", "group": "N(Si)(Si), which leaves", "length_ang": 1.805, "bond_order": 0.62, "charge": -1.33, "hydrogen_bonds_accepted": 0}, {"atoms": "Si2–F1", "group": "F", "length_ang": 1.706, "bond_order": 0.5, "charge": -0.6, "hydrogen_bonds_accepted": 1, "angle_from_the_leaving_atom": 96}, {"atoms": "Si2–F3", "group": "F", "length_ang": 1.688, "bond_order": 0.51, "charge": -0.62, "hydrogen_bonds_accepted": 0, "angle_from_the_leaving_atom": 92}, {"atoms": "Si2–F4", "group": "F", "length_ang": 1.725, "bond_order": 0.49, "charge": -0.61, "hydrogen_bonds_accepted": 1, "angle_from_the_leaving_atom": 174}, {"atoms": "Si2–O12", "group": "O(P)", "length_ang": 1.779, "bond_order": 0.49, "charge": -0.97, "hydrogen_bonds_accepted": 0, "angle_from_the_leaving_atom": 90}, {"atoms": "Si2–O14", "group": "OH₂", "length_ang": 1.94, "bond_order": 0.37, "charge": -0.69, "hydrogen_bonds_accepted": 0, "angle_from_the_leaving_atom": 91}]}, {"point": "saddle 4", "what": "Between the two ends of its descents, H23 moves from O12 to N5.", "unstable_mode_per_cm": "698i", "that_mode_mostly_changes": ["N5–H23", "O12–H23"], "free_energy_at_25_C_kJ_per_mol": {"ωB97M-V": 7.5, "PBE0-D3(BJ)": 10.8, "r²SCAN-D4": 0.0, "LC-ωPBE-D3(BJ)": -0.7, "ωB97M-V in C-PCM": 1.4}, "energy_without_thermal_terms_by_ωB97M-V_kJ_per_mol": -56.0, "centre": "Si2", "centre's_charge": 1.91, "centre's_neighbours": [{"atoms": "Si2–N5", "group": "N(Si)(Si), which leaves", "length_ang": 1.908, "bond_order": 0.51, "charge": -1.25, "hydrogen_bonds_accepted": 1}, {"atoms": "Si2–F1", "group": "F", "length_ang": 1.692, "bond_order": 0.51, "charge": -0.62, "hydrogen_bonds_accepted": 1, "angle_from_the_leaving_atom": 91}, {"atoms": "Si2–F3", "group": "F", "length_ang": 1.689, "bond_order": 0.51, "charge": -0.63, "hydrogen_bonds_accepted": 0, "angle_from_the_leaving_atom": 90}, {"atoms": "Si2–F4", "group": "F", "length_ang": 1.688, "bond_order": 0.53, "charge": -0.64, "hydrogen_bonds_accepted": 0, "angle_from_the_leaving_atom": 178}, {"atoms": "Si2–O11", "group": "O(P)", "length_ang": 1.78, "bond_order": 0.51, "charge": -0.99, "hydrogen_bonds_accepted": 0, "angle_from_the_leaving_atom": 90}, {"atoms": "Si2–O14", "group": "OH₂", "length_ang": 1.875, "bond_order": 0.4, "charge": -0.69, "hydrogen_bonds_accepted": 0, "angle_from_the_leaving_atom": 89}], "other_changing_bonds": [{"atoms": "N5–H23", "length_ang": 1.4, "bond_order": 0.33}, {"atoms": "O12–H23", "length_ang": 1.139, "bond_order": 0.5}]}, {"point": "intermediate 4", "what": "an adduct", "molecules": "Si₃H₁₀PNO₅F₃⁻ + 2 H₂O", "free_energy_at_25_C_kJ_per_mol": {"ωB97M-V": -18.3, "PBE0-D3(BJ)": -11.0, "r²SCAN-D4": -20.5, "LC-ωPBE-D3(BJ)": -24.7, "ωB97M-V in C-PCM": -18.4}, "energy_without_thermal_terms_by_ωB97M-V_kJ_per_mol": -89.5, "centre": "Si2", "centre's_charge": 1.92, "centre's_neighbours": [{"atoms": "Si2–N5", "group": "NH(Si)(Si), which leaves", "length_ang": 1.973, "bond_order": 0.44, "charge": -1.1, "hydrogen_bonds_accepted": 0}, {"atoms": "Si2–F1", "group": "F", "length_ang": 1.689, "bond_order": 0.51, "charge": -0.62, "hydrogen_bonds_accepted": 0, "angle_from_the_leaving_atom": 88}, {"atoms": "Si2–F3", "group": "F", "length_ang": 1.699, "bond_order": 0.52, "charge": -0.6, "hydrogen_bonds_accepted": 1, "angle_from_the_leaving_atom": 177}, {"atoms": "Si2–F4", "group": "F", "length_ang": 1.676, "bond_order": 0.52, "charge": -0.61, "hydrogen_bonds_accepted": 0, "angle_from_the_leaving_atom": 90}, {"atoms": "Si2–O12", "group": "O(P)", "length_ang": 1.734, "bond_order": 0.56, "charge": -1.0, "hydrogen_bonds_accepted": 0, "angle_from_the_leaving_atom": 89}, {"atoms": "Si2–O14", "group": "OH₂", "length_ang": 1.857, "bond_order": 0.43, "charge": -0.72, "hydrogen_bonds_accepted": 0, "angle_from_the_leaving_atom": 88}]}, {"point": "saddle 5", "what": "Between the two ends of its descents, H26 moves from O14 to O8.", "unstable_mode_per_cm": "136, which isn't imaginary", "that_mode_mostly_changes": ["O8–H26"], "free_energy_at_25_C_kJ_per_mol": {"ωB97M-V": -13.4, "PBE0-D3(BJ)": -6.3, "r²SCAN-D4": -15.2, "LC-ωPBE-D3(BJ)": -20.8, "ωB97M-V in C-PCM": -13.8}, "energy_without_thermal_terms_by_ωB97M-V_kJ_per_mol": -85.3, "centre": "Si2", "centre's_charge": 1.93, "centre's_neighbours": [{"atoms": "Si2–N5", "group": "NH(Si)(Si), which leaves", "length_ang": 1.984, "bond_order": 0.43, "charge": -1.1, "hydrogen_bonds_accepted": 0}, {"atoms": "Si2–F1", "group": "F", "length_ang": 1.686, "bond_order": 0.51, "charge": -0.62, "hydrogen_bonds_accepted": 0, "angle_from_the_leaving_atom": 87}, {"atoms": "Si2–F3", "group": "F", "length_ang": 1.7, "bond_order": 0.51, "charge": -0.6, "hydrogen_bonds_accepted": 1, "angle_from_the_leaving_atom": 177}, {"atoms": "Si2–F4", "group": "F", "length_ang": 1.669, "bond_order": 0.54, "charge": -0.62, "hydrogen_bonds_accepted": 0, "angle_from_the_leaving_atom": 90}, {"atoms": "Si2–O12", "group": "O(P)", "length_ang": 1.734, "bond_order": 0.56, "charge": -1.0, "hydrogen_bonds_accepted": 0, "angle_from_the_leaving_atom": 89}, {"atoms": "Si2–O14", "group": "OH₂", "length_ang": 1.857, "bond_order": 0.42, "charge": -0.71, "hydrogen_bonds_accepted": 0, "angle_from_the_leaving_atom": 88}], "other_changing_bonds": [{"atoms": "O8–H26", "length_ang": 1.383, "bond_order": 0.27}, {"atoms": "O14–H26", "length_ang": 1.081, "bond_order": 0.55}]}, {"point": "intermediate 5", "what": "an adduct", "molecules": "Si₃H₁₀PNO₅F₃⁻ + 2 H₂O", "free_energy_at_25_C_kJ_per_mol": {"ωB97M-V": -26.1, "PBE0-D3(BJ)": -16.0, "r²SCAN-D4": -24.0, "LC-ωPBE-D3(BJ)": -31.1, "ωB97M-V in C-PCM": -33.6}, "energy_without_thermal_terms_by_ωB97M-V_kJ_per_mol": -100.0, "centre": "Si2", "centre's_charge": 1.91, "centre's_neighbours": [{"atoms": "Si2–N5", "group": "NH(Si)(Si), which leaves", "length_ang": 1.998, "bond_order": 0.41, "charge": -1.1, "hydrogen_bonds_accepted": 0}, {"atoms": "Si2–F1", "group": "F", "length_ang": 1.698, "bond_order": 0.5, "charge": -0.63, "hydrogen_bonds_accepted": 0, "angle_from_the_leaving_atom": 88}, {"atoms": "Si2–F3", "group": "F", "length_ang": 1.711, "bond_order": 0.5, "charge": -0.6, "hydrogen_bonds_accepted": 1, "angle_from_the_leaving_atom": 178}, {"atoms": "Si2–F4", "group": "F", "length_ang": 1.684, "bond_order": 0.52, "charge": -0.63, "hydrogen_bonds_accepted": 0, "angle_from_the_leaving_atom": 88}, {"atoms": "Si2–O12", "group": "O(P)", "length_ang": 1.778, "bond_order": 0.5, "charge": -0.99, "hydrogen_bonds_accepted": 0, "angle_from_the_leaving_atom": 88}, {"atoms": "Si2–O14", "group": "OH", "length_ang": 1.753, "bond_order": 0.54, "charge": -0.86, "hydrogen_bonds_accepted": 1, "angle_from_the_leaving_atom": 89}]}, {"point": "saddle 6", "what": "Between the two ends of its descents, Si2–N5 breaks.", "unstable_mode_per_cm": "47i", "that_mode_mostly_changes": ["Si2–N5"], "free_energy_at_25_C_kJ_per_mol": {"ωB97M-V": -18.7, "PBE0-D3(BJ)": -9.6, "r²SCAN-D4": -18.7, "LC-ωPBE-D3(BJ)": -18.3, "ωB97M-V in C-PCM": -26.2}, "energy_without_thermal_terms_by_ωB97M-V_kJ_per_mol": -80.2, "centre": "Si2", "centre's_charge": 1.99, "centre's_neighbours": [{"atoms": "Si2–N5", "group": "NH(Si)(Si), which leaves", "length_ang": 2.984, "bond_order": 0.06, "charge": -1.18, "hydrogen_bonds_accepted": 0}, {"atoms": "Si2–F1", "group": "F", "length_ang": 1.676, "bond_order": 0.55, "charge": -0.62, "hydrogen_bonds_accepted": 0, "angle_from_the_leaving_atom": 83}, {"atoms": "Si2–F3", "group": "F", "length_ang": 1.647, "bond_order": 0.56, "charge": -0.59, "hydrogen_bonds_accepted": 1, "angle_from_the_leaving_atom": 176}, {"atoms": "Si2–F4", "group": "F", "length_ang": 1.648, "bond_order": 0.58, "charge": -0.61, "hydrogen_bonds_accepted": 0, "angle_from_the_leaving_atom": 74}, {"atoms": "Si2–O12", "group": "O(P)", "length_ang": 1.746, "bond_order": 0.54, "charge": -0.98, "hydrogen_bonds_accepted": 0, "angle_from_the_leaving_atom": 84}, {"atoms": "Si2–O14", "group": "OH", "length_ang": 1.692, "bond_order": 0.65, "charge": -0.87, "hydrogen_bonds_accepted": 1, "angle_from_the_leaving_atom": 80}]}, {"point": "the products' complex", "molecules": "SiH₃PO₅F₃⁻ + Si₂H₇N + 2 H₂O", "free_energy_at_25_C_kJ_per_mol": {"ωB97M-V": -37.8, "PBE0-D3(BJ)": -34.1, "r²SCAN-D4": -42.3, "LC-ωPBE-D3(BJ)": -39.3, "ωB97M-V in C-PCM": -42.0}, "energy_without_thermal_terms_by_ωB97M-V_kJ_per_mol": -98.5, "centre": "Si2", "centre's_charge": 2.0, "centre's_neighbours": [{"atoms": "Si2–N5", "group": "NH(Si)(Si), which leaves", "length_ang": 4.106, "bond_order": 0, "charge": -1.17, "hydrogen_bonds_accepted": 1}, {"atoms": "Si2–F1", "group": "F", "length_ang": 1.631, "bond_order": 0.61, "charge": -0.6, "hydrogen_bonds_accepted": 0}, {"atoms": "Si2–F3", "group": "F", "length_ang": 1.705, "bond_order": 0.49, "charge": -0.63, "hydrogen_bonds_accepted": 1}, {"atoms": "Si2–F4", "group": "F", "length_ang": 1.712, "bond_order": 0.49, "charge": -0.62, "hydrogen_bonds_accepted": 1}, {"atoms": "Si2–O12", "group": "O(P)", "length_ang": 1.684, "bond_order": 0.62, "charge": -0.98, "hydrogen_bonds_accepted": 0}, {"atoms": "Si2–O14", "group": "OH", "length_ang": 1.657, "bond_order": 0.73, "charge": -0.9, "hydrogen_bonds_accepted": 0}], "imaginary_modes_counted_as_real_per_cm": ["10i"]}], "barrier": {"at_25_C_kJ_per_mol": {"ωB97M-V": 34.1, "PBE0-D3(BJ)": 40.5, "r²SCAN-D4": 35.8, "LC-ωPBE-D3(BJ)": 35.3, "ωB97M-V in C-PCM": 41.9}, "range_over_the_methods_kJ_per_mol": 7.8, "that_range_as_percent_of_ωB97M-V's_barrier": 23, "by_ωB97M-V_it_runs": "from the separate reactants to saddle 1", "its_parts_by_ωB97M-V_kJ_per_mol": {"energy_in_a_vacuum": -82.6, "the_continuum": 52.3, "zero_point_energy": 7.1, "thermal_enthalpy": -0.1, "minus_T_times_entropy": 57.5}, "the_same_rise_by_the_structures'_B3LYP-D4_kJ_per_mol": 34.6}, "rates": [{"celsius": 25, "barrier_by_ωB97M-V_kJ_per_mol": 34.1, "log10_of_the_rate_per_second_with_1_mol_per_L_of_etchant": {"ωB97M-V": 6.8, "PBE0-D3(BJ)": 5.7, "r²SCAN-D4": 6.5, "LC-ωPBE-D3(BJ)": 6.6, "ωB97M-V in C-PCM": 5.4}, "log10_of_the_dilute_rate_constant_from_the_separate_reactants_by_ωB97M-V_L_per_mol_s": 6.8}, {"celsius": 80, "barrier_by_ωB97M-V_kJ_per_mol": 45.5, "log10_of_the_rate_per_second_with_1_mol_per_L_of_etchant": {"ωB97M-V": 6.1, "PBE0-D3(BJ)": 5.3, "r²SCAN-D4": 6.1, "LC-ωPBE-D3(BJ)": 6.0, "ωB97M-V in C-PCM": 5.0}}, {"celsius": 160, "barrier_by_ωB97M-V_kJ_per_mol": 62.3, "log10_of_the_rate_per_second_with_1_mol_per_L_of_etchant": {"ωB97M-V": 5.4, "PBE0-D3(BJ)": 4.8, "r²SCAN-D4": 5.5, "LC-ωPBE-D3(BJ)": 5.4, "ωB97M-V in C-PCM": 4.5}}], "another_path": {"mechanism": "associative: the centre takes a new group, and the bond breaks afterwards", "points": ["the reactants' complex", "saddle 1", "intermediate 1", "saddle 2", "intermediate 2", {"point": "saddle 7", "what": "Between the two ends of its descents, H26 moves from O14 to N5 and H27 moves from O8 to O14.", "unstable_mode_per_cm": "926i", "that_mode_mostly_changes": ["O14–H26", "N5–H26"], "free_energy_at_25_C_kJ_per_mol": {"ωB97M-V": 28.0, "PBE0-D3(BJ)": 24.8, "r²SCAN-D4": 17.1, "LC-ωPBE-D3(BJ)": 21.0, "ωB97M-V in C-PCM": 28.2}, "energy_without_thermal_terms_by_ωB97M-V_kJ_per_mol": -36.1, "centre": "Si2", "centre's_charge": 1.97, "centre's_neighbours": [{"atoms": "Si2–N5", "group": "NH(Si)(Si), which leaves", "length_ang": 1.82, "bond_order": 0.6, "charge": -1.2, "hydrogen_bonds_accepted": 0}, {"atoms": "Si2–F1", "group": "F", "length_ang": 1.701, "bond_order": 0.5, "charge": -0.61, "hydrogen_bonds_accepted": 0, "angle_from_the_leaving_atom": 90}, {"atoms": "Si2–F3", "group": "F", "length_ang": 1.705, "bond_order": 0.49, "charge": -0.61, "hydrogen_bonds_accepted": 1, "angle_from_the_leaving_atom": 89}, {"atoms": "Si2–F4", "group": "F", "length_ang": 1.626, "bond_order": 0.63, "charge": -0.58, "hydrogen_bonds_accepted": 0, "angle_from_the_leaving_atom": 121}, {"atoms": "Si2–O12", "group": "O(P)", "length_ang": 1.659, "bond_order": 0.68, "charge": -0.98, "hydrogen_bonds_accepted": 0, "angle_from_the_leaving_atom": 119}], "other_changing_bonds": [{"atoms": "N5–H26", "length_ang": 1.245, "bond_order": 0.47}, {"atoms": "O14–H26", "length_ang": 1.295, "bond_order": 0.35}]}, {"point": "intermediate 6", "what": "an adduct", "molecules": "Si₃H₈PNO₄F₃⁻ + 3 H₂O", "free_energy_at_25_C_kJ_per_mol": {"ωB97M-V": 4.5, "PBE0-D3(BJ)": 8.0, "r²SCAN-D4": 2.8, "LC-ωPBE-D3(BJ)": 1.0, "ωB97M-V in C-PCM": 3.1}, "energy_without_thermal_terms_by_ωB97M-V_kJ_per_mol": -60.8, "centre": "Si2", "centre's_charge": 1.99, "centre's_neighbours": [{"atoms": "Si2–N5", "group": "NH(Si)(Si), which leaves", "length_ang": 1.957, "bond_order": 0.46, "charge": -1.12, "hydrogen_bonds_accepted": 0}, {"atoms": "Si2–F1", "group": "F", "length_ang": 1.674, "bond_order": 0.56, "charge": -0.61, "hydrogen_bonds_accepted": 0, "angle_from_the_leaving_atom": 177}, {"atoms": "Si2–F3", "group": "F", "length_ang": 1.628, "bond_order": 0.6, "charge": -0.57, "hydrogen_bonds_accepted": 0, "angle_from_the_leaving_atom": 88}, {"atoms": "Si2–F4", "group": "F", "length_ang": 1.628, "bond_order": 0.6, "charge": -0.58, "hydrogen_bonds_accepted": 0, "angle_from_the_leaving_atom": 88}, {"atoms": "Si2–O12", "group": "O(P)", "length_ang": 1.646, "bond_order": 0.68, "charge": -0.99, "hydrogen_bonds_accepted": 0, "angle_from_the_leaving_atom": 88}]}, {"point": "saddle 8", "what": "Between the two ends of its descents, Si2–N5 breaks.", "unstable_mode_per_cm": "214i", "that_mode_mostly_changes": ["Si2–N5"], "free_energy_at_25_C_kJ_per_mol": {"ωB97M-V": 8.8, "PBE0-D3(BJ)": 10.7, "r²SCAN-D4": 6.0, "LC-ωPBE-D3(BJ)": 6.7, "ωB97M-V in C-PCM": 12.3}, "energy_without_thermal_terms_by_ωB97M-V_kJ_per_mol": -49.7, "centre": "Si2", "centre's_charge": 2.06, "centre's_neighbours": [{"atoms": "Si2–N5", "group": "NH(Si)(Si), which leaves", "length_ang": 2.414, "bond_order": 0.22, "charge": -1.15, "hydrogen_bonds_accepted": 0}, {"atoms": "Si2–F1", "group": "F", "length_ang": 1.6, "bond_order": 0.63, "charge": -0.56, "hydrogen_bonds_accepted": 0, "angle_from_the_leaving_atom": 80}, {"atoms": "Si2–F3", "group": "F", "length_ang": 1.6, "bond_order": 0.64, "charge": -0.56, "hydrogen_bonds_accepted": 0, "angle_from_the_leaving_atom": 81}, {"atoms": "Si2–F4", "group": "F", "length_ang": 1.623, "bond_order": 0.61, "charge": -0.6, "hydrogen_bonds_accepted": 0, "angle_from_the_leaving_atom": 175}, {"atoms": "Si2–O12", "group": "O(P)", "length_ang": 1.607, "bond_order": 0.75, "charge": -0.99, "hydrogen_bonds_accepted": 0, "angle_from_the_leaving_atom": 85}]}, "the products' complex"], "barrier_at_25_C_kJ_per_mol": {"ωB97M-V": 50.5, "PBE0-D3(BJ)": 43.8, "r²SCAN-D4": 40.3, "LC-ωPBE-D3(BJ)": 46.5, "ωB97M-V in C-PCM": 50.9}}, "a_third_path": {"mechanism": "associative: the centre takes a new group, and the bond breaks afterwards", "points": ["the reactants' complex", {"point": "saddle 9", "what": "Between the two ends of its descents, Si2–O8 forms and H28 moves from O8 to O15.", "unstable_mode_per_cm": "85i", "that_mode_mostly_changes": ["Si2–O8"], "free_energy_at_25_C_kJ_per_mol": {"ωB97M-V": 35.2, "PBE0-D3(BJ)": 40.2, "r²SCAN-D4": 34.0, "LC-ωPBE-D3(BJ)": 35.9, "ωB97M-V in C-PCM": 36.9}, "energy_without_thermal_terms_by_ωB97M-V_kJ_per_mol": -26.5, "centre": "Si2", "centre's_charge": 2.0, "centre's_neighbours": [{"atoms": "Si2–N5", "group": "N(Si)(Si), which leaves", "length_ang": 1.695, "bond_order": 0.79, "charge": -1.35, "hydrogen_bonds_accepted": 0}, {"atoms": "Si2–F1", "group": "F", "length_ang": 1.64, "bond_order": 0.58, "charge": -0.6, "hydrogen_bonds_accepted": 0, "angle_from_the_leaving_atom": 100}, {"atoms": "Si2–F3", "group": "F", "length_ang": 1.603, "bond_order": 0.64, "charge": -0.57, "hydrogen_bonds_accepted": 0, "angle_from_the_leaving_atom": 119}, {"atoms": "Si2–F4", "group": "F", "length_ang": 1.604, "bond_order": 0.64, "charge": -0.57, "hydrogen_bonds_accepted": 0, "angle_from_the_leaving_atom": 123}, {"atoms": "Si2–O8", "group": "OH(P)", "length_ang": 2.23, "bond_order": 0.22, "charge": -0.83, "hydrogen_bonds_accepted": 0, "angle_from_the_leaving_atom": 85}], "other_changing_bonds": [{"atoms": "O8–H28", "length_ang": 1.043, "bond_order": 0.62}, {"atoms": "O15–H28", "length_ang": 1.502, "bond_order": 0.21}]}, "intermediate 2", "saddle 7", "intermediate 6", "saddle 8", "the products' complex"], "barrier_at_25_C_kJ_per_mol": {"ωB97M-V": 50.5, "PBE0-D3(BJ)": 43.8, "r²SCAN-D4": 40.3, "LC-ωPBE-D3(BJ)": 46.5, "ωB97M-V in C-PCM": 50.9}}, "other_minima": [{"point": "intermediate 7", "what": "an adduct", "molecules": "Si₃H₇NOF₃⁻ + H₃PO₄ + 2 H₂O", "free_energy_at_25_C_kJ_per_mol": {"ωB97M-V": -14.1, "PBE0-D3(BJ)": -11.9, "r²SCAN-D4": -16.6, "LC-ωPBE-D3(BJ)": -14.5, "ωB97M-V in C-PCM": -16.3}, "energy_without_thermal_terms_by_ωB97M-V_kJ_per_mol": -83.3, "centre": "Si2", "centre's_charge": 1.96, "centre's_neighbours": [{"atoms": "Si2–N5", "group": "N(Si)(Si), which leaves", "length_ang": 1.739, "bond_order": 0.73, "charge": -1.33, "hydrogen_bonds_accepted": 0}, {"atoms": "Si2–F1", "group": "F", "length_ang": 1.71, "bond_order": 0.49, "charge": -0.63, "hydrogen_bonds_accepted": 0, "angle_from_the_leaving_atom": 93}, {"atoms": "Si2–F3", "group": "F", "length_ang": 1.723, "bond_order": 0.46, "charge": -0.6, "hydrogen_bonds_accepted": 1, "angle_from_the_leaving_atom": 91}, {"atoms": "Si2–F4", "group": "F", "length_ang": 1.639, "bond_order": 0.6, "charge": -0.6, "hydrogen_bonds_accepted": 0, "angle_from_the_leaving_atom": 121}, {"atoms": "Si2–O14", "group": "OH", "length_ang": 1.696, "bond_order": 0.64, "charge": -0.84, "hydrogen_bonds_accepted": 2, "angle_from_the_leaving_atom": 122}]}], "ways_into_side_wells": [{"from": "the reactants' complex", "to": "intermediate 7", "point": "saddle 10", "what": "Between the two ends of its descents, Si2–O14 forms and H22 moves from O14 to O10.", "unstable_mode_per_cm": "126i", "that_mode_mostly_changes": ["Si2–O14"], "free_energy_at_25_C_kJ_per_mol": {"ωB97M-V": 37.9, "PBE0-D3(BJ)": 42.7, "r²SCAN-D4": 37.2, "LC-ωPBE-D3(BJ)": 41.2, "ωB97M-V in C-PCM": 43.4}, "energy_without_thermal_terms_by_ωB97M-V_kJ_per_mol": -26.7, "centre": "Si2", "centre's_charge": 2.02, "centre's_neighbours": [{"atoms": "Si2–N5", "group": "N(Si)(Si), which leaves", "length_ang": 1.689, "bond_order": 0.8, "charge": -1.35, "hydrogen_bonds_accepted": 0}, {"atoms": "Si2–F1", "group": "F", "length_ang": 1.596, "bond_order": 0.65, "charge": -0.56, "hydrogen_bonds_accepted": 0, "angle_from_the_leaving_atom": 119}, {"atoms": "Si2–F3", "group": "F", "length_ang": 1.603, "bond_order": 0.63, "charge": -0.56, "hydrogen_bonds_accepted": 1, "angle_from_the_leaving_atom": 120}, {"atoms": "Si2–F4", "group": "F", "length_ang": 1.628, "bond_order": 0.6, "charge": -0.59, "hydrogen_bonds_accepted": 0, "angle_from_the_leaving_atom": 103}, {"atoms": "Si2–O14", "group": "OH₂", "length_ang": 2.396, "bond_order": 0.18, "charge": -0.73, "hydrogen_bonds_accepted": 1, "angle_from_the_leaving_atom": 85}]}, {"from": "intermediate 3", "to": "intermediate 7", "point": "saddle 11", "what": "Between the two ends of its descents, Si2–O12 breaks and H23 moves from O14 to O11.", "unstable_mode_per_cm": "37i", "that_mode_mostly_changes": ["Si2–O12"], "free_energy_at_25_C_kJ_per_mol": {"ωB97M-V": 21.6, "PBE0-D3(BJ)": 29.9, "r²SCAN-D4": 21.7, "LC-ωPBE-D3(BJ)": 21.2, "ωB97M-V in C-PCM": 17.9}, "energy_without_thermal_terms_by_ωB97M-V_kJ_per_mol": -43.0, "centre": "Si2", "centre's_charge": 1.93, "centre's_neighbours": [{"atoms": "Si2–N5", "group": "N(Si)(Si), which leaves", "length_ang": 1.779, "bond_order": 0.66, "charge": -1.32, "hydrogen_bonds_accepted": 0}, {"atoms": "Si2–F1", "group": "F", "length_ang": 1.711, "bond_order": 0.52, "charge": -0.6, "hydrogen_bonds_accepted": 1, "angle_from_the_leaving_atom": 162}, {"atoms": "Si2–F3", "group": "F", "length_ang": 1.684, "bond_order": 0.52, "charge": -0.61, "hydrogen_bonds_accepted": 0, "angle_from_the_leaving_atom": 90}, {"atoms": "Si2–F4", "group": "F", "length_ang": 1.653, "bond_order": 0.56, "charge": -0.62, "hydrogen_bonds_accepted": 0, "angle_from_the_leaving_atom": 104}, {"atoms": "Si2–O12", "group": "O(P)", "length_ang": 2.594, "bond_order": 0.12, "charge": -1.04, "hydrogen_bonds_accepted": 0, "angle_from_the_leaving_atom": 84}, {"atoms": "Si2–O14", "group": "OH", "length_ang": 1.739, "bond_order": 0.58, "charge": -0.85, "hydrogen_bonds_accepted": 1, "angle_from_the_leaving_atom": 90}], "other_changing_bonds": [{"atoms": "O11–H23", "length_ang": 1.023, "bond_order": 0.66}, {"atoms": "O14–H23", "length_ang": 1.545, "bond_order": 0.17}]}], "net_reaction": {"about": "That bond's reaction with the neutral reagent, between separate molecules in the continuum with no explicit water, each at 1 mol/L but for water, which is pure. Against eight measured equilibria, ωB97M-V's net reactions are 28 kJ/mol (109%) too favourable for the four in which HF replaces a borate's OH, and 6 (47%) off on average for the rest.", "smiles": "F[Si](F)(F)N([SiH3])[SiH3] + O=P(O)(O)O >> O=P(O)(O)O[Si](F)(F)F + [SiH3]N[SiH3]", "free_energy_at_25_C_kJ_per_mol": {"ωB97M-V": -13.8, "PBE0-D3(BJ)": -12.5, "r²SCAN-D4": -17.3, "LC-ωPBE-D3(BJ)": -10.6, "CCSD(T)": -16.5, "ωB97M-V in C-PCM": -17.0}, "energy_without_thermal_terms_by_ωB97M-V_kJ_per_mol": -10.4}, "other_saddles_or_held_points": {"about": "These are the structures' own B3LYP-D4 energies, with no thermal terms, above the reactants' complex. None is on the paths above.", "list": [{"between": ["intermediate 7", "an adduct"], "is_a_saddle": true, "energy_kJ_per_mol": -13.9, "changing_bonds_ang": ["N–H 1.30", "O–H 1.22"]}, {"between": ["an adduct", "an adduct"], "is_a_saddle": true, "energy_kJ_per_mol": -3.9, "changing_bonds_ang": ["Si–O 2.53"]}]}, "starts_in_the_search": 8926, "doubts": ["Some of these results are doubtful; see the notes after them."], "series": ["Si–N(SiH₃)₂, with NH₂ or F on the centre, in which what changes is the number of F groups on the centre", "SiF₃ bound to N, in which what changes is the group that leaves", "SiF₃ bound to SiH₃ through a bridge, in which what changes is the bridge", "SiF₃–N(SiH₃)₂ with each etchant"], "structures_ang": {"the separate cluster": ["F -1.927 -1.935 0.408", "Si -1.650 -0.385 0.175", "F -2.467 0.034 -1.125", "F -2.358 0.335 1.406", "N -0.030 0.000 -0.006", "Si 1.137 -0.373 1.275", "Si 0.601 0.782 -1.466", "H 1.771 0.876 1.752", "H 2.174 -1.291 0.753", "H 0.373 -1.018 2.368", "H 2.046 0.982 -1.212", "H 0.401 -0.089 -2.646", "H -0.073 2.082 -1.682"], "the reactants' complex": ["F -0.608 -1.117 -2.478", "Si 0.236 0.231 -2.573", "F 0.310 0.429 -4.169", "F -0.669 1.449 -2.098", "N 1.817 0.231 -1.997", "Si 2.360 1.043 -0.524", "Si 3.097 -0.569 -2.917", "O -0.211 -0.117 0.070", "P -0.218 -1.510 0.879", "O -1.665 -2.139 0.588", "O 0.789 -2.409 0.241", "O -0.083 -1.209 2.353", "O -1.895 0.400 3.408", "O -1.535 1.901 1.169", "O -3.699 -0.922 1.837", "H 1.452 2.150 -0.169", "H 3.690 1.608 -0.877", "H 2.561 0.113 0.605", "H 3.809 0.390 -3.794", "H 2.486 -1.639 -3.737", "H 4.054 -1.145 -1.944", "H -2.428 -1.674 1.038", "H -1.164 -0.222 3.122", "H -0.945 2.663 1.272", "H -1.814 0.523 4.365", "H -3.196 -0.384 2.495", "H -1.687 1.558 2.082", "H -0.713 0.641 0.497", "H -4.132 -0.274 1.260"], "saddle 1": ["F -0.502 -2.258 -1.577", "Si 0.029 -0.825 -2.055", "F 0.129 -1.187 -3.646", "F -1.141 0.265 -2.146", "N 1.606 -0.305 -1.728", "Si 2.942 -1.004 -2.635", "Si 1.999 0.996 -0.612", "O -0.350 -0.357 0.151", "P -0.161 -1.306 1.475", "O -1.517 -2.150 1.523", "O 0.961 -2.244 1.197", "O -0.082 -0.390 2.665", "O -2.099 1.541 0.645", "O -0.444 2.257 2.623", "O -3.623 -0.525 1.667", "H 3.203 -0.273 -3.899", "H 2.640 -2.421 -2.938", "H 4.149 -0.926 -1.779", "H 3.222 1.630 -1.170", "H 2.320 0.526 0.752", "H 0.925 2.010 -0.579", "H -2.337 -1.582 1.637", "H -1.558 2.008 1.339", "H 0.365 2.680 2.298", "H -2.309 2.193 -0.040", "H -3.203 0.297 1.324", "H -0.232 1.284 2.663", "H -1.029 0.379 0.273", "H -3.901 -0.311 2.571"], "intermediate 1": ["F -0.631 -1.192 -2.300", "Si 0.289 0.121 -2.071", "F 0.510 0.305 -3.720", "F -0.515 1.523 -1.945", "N 1.958 0.046 -1.686", "Si 2.621 0.660 -0.187", "Si 3.078 -0.539 -2.902", "O -0.169 -0.066 -0.173", "P -0.341 -1.452 0.744", "O -1.839 -1.891 0.456", "O 0.575 -2.470 0.172", "O -0.174 -1.006 2.166", "O -1.889 0.735 3.186", "O -1.222 1.971 0.881", "O -3.748 -0.470 1.603", "H 1.872 1.851 0.271", "H 4.018 1.071 -0.478", "H 2.658 -0.347 0.898", "H 3.484 0.508 -3.872", "H 2.494 -1.687 -3.633", "H 4.293 -1.004 -2.189", "H -2.560 -1.348 0.904", "H -1.201 0.052 2.947", "H -2.028 2.218 0.400", "H -1.751 0.978 4.113", "H -4.389 -1.036 2.059", "H -1.524 1.691 1.782", "H -0.616 0.784 0.257", "H -3.252 -0.004 2.317"], "saddle 2": ["F -0.594 -1.360 -2.236", "Si 0.178 0.050 -1.988", "F 0.343 0.252 -3.656", "F -0.767 1.372 -1.887", "N 1.869 0.170 -1.686", "Si 2.519 0.826 -0.202", "Si 2.985 -0.243 -2.971", "O -0.197 -0.156 -0.146", "P -0.198 -1.528 0.776", "O -1.665 -2.112 0.567", "O 0.777 -2.488 0.195", "O -0.015 -1.059 2.192", "O -1.774 0.605 3.213", "O -1.310 1.738 0.888", "O -3.640 -0.883 1.849", "H 1.676 1.932 0.305", "H 3.858 1.381 -0.526", "H 2.693 -0.183 0.867", "H 3.192 0.853 -3.949", "H 2.539 -1.461 -3.686", "H 4.295 -0.537 -2.335", "H -2.405 -1.622 1.040", "H -1.059 -0.055 2.974", "H -1.547 1.461 1.823", "H -1.573 0.955 4.093", "H -3.148 -0.280 2.452", "H -2.148 1.917 0.431", "H -0.742 0.751 0.344", "H -4.141 -0.297 1.260"], "intermediate 2": ["F -0.885 0.673 1.736", "Si -1.765 0.108 0.355", "F -2.668 -0.500 -0.952", "F -3.116 0.113 1.279", "N -1.284 1.503 -0.563", "Si -0.650 2.918 0.242", "Si -1.544 1.515 -2.292", "O -0.856 -1.314 0.453", "P -0.466 -2.555 -0.424", "O 0.417 -3.438 0.529", "O 0.440 -1.995 -1.580", "O -1.583 -3.361 -0.962", "O 2.066 -0.073 -0.996", "O 2.422 -2.401 1.783", "O 1.794 0.224 1.713", "H 0.754 2.765 0.695", "H -1.486 3.321 1.398", "H -0.680 4.038 -0.732", "H -1.011 0.301 -2.949", "H -0.796 2.675 -2.842", "H -2.967 1.692 -2.677", "H 1.200 -3.000 1.014", "H 1.081 -1.238 -1.338", "H 2.002 0.119 -0.028", "H 1.788 0.744 -1.437", "H 2.239 -1.431 1.863", "H 2.450 -2.737 2.692", "H 2.265 0.927 2.184", "H 0.837 0.406 1.835"], "saddle 3": ["F 0.024 -2.404 0.320", "Si 0.690 -1.038 -0.328", "F 2.171 -1.769 -0.662", "F 0.320 -1.245 -1.945", "N 1.408 -0.082 0.953", "Si 0.476 1.161 1.751", "Si 3.044 -0.444 1.445", "O -2.355 -0.957 -1.941", "P -2.203 0.111 -0.768", "O -2.496 1.500 -1.202", "O -3.242 -0.341 0.314", "O -0.781 -0.072 -0.188", "O -2.535 -2.582 1.418", "O 1.784 1.187 -1.815", "O -0.377 2.863 -2.266", "H 1.347 1.739 2.808", "H -0.736 0.650 2.439", "H 0.096 2.285 0.864", "H 4.054 -0.093 0.415", "H 3.351 0.375 2.645", "H 3.229 -1.864 1.834", "H -1.161 2.410 -1.870", "H -1.618 -2.654 1.086", "H -3.032 -1.235 0.751", "H -2.998 -3.354 1.057", "H -1.490 -1.203 -2.330", "H 2.277 1.594 -1.088", "H 1.017 1.792 -1.957", "H -0.264 3.669 -1.740"], "intermediate 3": ["F 0.181 -2.147 0.067", "Si 0.786 -0.692 -0.588", "F 2.278 -1.394 -0.945", "F 0.226 -1.179 -2.145", "N 1.403 -0.014 0.966", "Si 0.446 1.113 1.863", "Si 2.920 -0.593 1.564", "O -2.366 -0.938 -1.939", "P -2.222 0.197 -0.831", "O -2.639 1.537 -1.329", "O -3.160 -0.251 0.345", "O -0.764 0.147 -0.340", "O -2.114 -2.333 1.508", "O 1.406 0.878 -1.545", "O -0.358 2.589 -2.429", "H 1.248 1.569 3.032", "H -0.811 0.551 2.422", "H 0.102 2.339 1.098", "H 4.092 -0.137 0.769", "H 3.122 -0.075 2.944", "H 2.989 -2.076 1.654", "H -1.229 2.324 -2.041", "H -1.248 -2.350 1.044", "H -2.832 -1.086 0.824", "H -2.547 -3.167 1.269", "H -1.478 -1.214 -2.271", "H 2.035 1.389 -1.010", "H 0.710 1.541 -1.877", "H -0.176 3.474 -2.076"], "saddle 4": ["F -2.203 0.944 -1.141", "Si -1.493 0.087 0.134", "F -2.541 0.716 1.300", "F -2.539 -1.216 -0.113", "N -0.271 1.515 0.464", "Si 1.120 1.187 1.502", "Si -0.983 3.102 0.757", "O 1.532 -0.949 -2.675", "P 0.413 -0.098 -2.190", "O -0.670 -0.013 -3.367", "O -0.303 -0.684 -0.944", "O 0.805 1.360 -1.812", "O 2.331 -2.877 -0.927", "O -0.676 -0.905 1.499", "O 0.415 -3.124 0.950", "H 1.983 2.397 1.436", "H 1.900 0.040 0.996", "H 0.758 0.994 2.925", "H -1.244 3.310 2.204", "H 0.000 4.132 0.331", "H -2.230 3.307 -0.003", "H -1.481 0.445 -3.075", "H 0.348 1.573 -0.790", "H 2.058 -2.192 -1.588", "H 2.426 -3.696 -1.436", "H 1.128 -3.034 0.257", "H -0.230 -1.813 1.270", "H -1.208 -1.012 2.304", "H 0.854 -3.497 1.730"], "intermediate 4": ["F 1.498 1.110 1.856", "Si 0.559 0.915 0.466", "F 1.547 2.022 -0.363", "F -0.507 2.117 0.942", "N -0.508 -0.412 1.463", "Si -2.205 0.130 1.785", "Si 0.306 -1.097 2.925", "O 1.156 -0.800 -2.360", "P -0.251 -0.206 -2.313", "O -0.407 0.910 -3.438", "O -1.382 -1.176 -2.490", "O -0.386 0.556 -0.942", "O -1.324 -2.630 -0.178", "O 1.714 -0.464 0.004", "O 1.279 2.894 -2.931", "H -2.923 -1.073 2.269", "H -2.830 0.610 0.542", "H -2.193 1.142 2.856", "H 1.679 -1.521 2.608", "H 0.246 -0.103 4.013", "H -0.498 -2.282 3.307", "H 0.243 1.669 -3.330", "H -0.646 -1.225 0.816", "H -1.387 -2.189 -1.063", "H -0.652 -3.319 -0.289", "H 1.639 -0.692 -1.035", "H 2.642 -0.339 0.258", "H 2.132 2.803 -3.383", "H 1.457 2.652 -1.996"], "saddle 5": ["F 0.411 1.836 1.859", "Si 0.098 1.142 0.355", "F 0.954 2.388 -0.423", "F -1.357 1.942 0.184", "N -0.827 -0.311 1.338", "Si -1.884 0.245 2.699", "Si 0.197 -1.705 1.877", "O 2.004 -0.842 -1.615", "P 0.578 -0.660 -2.139", "O 0.620 0.156 -3.508", "O -0.216 -1.907 -2.390", "O -0.173 0.264 -1.115", "O -2.213 -2.073 -0.515", "O 1.686 0.203 0.562", "O 1.714 2.534 -3.039", "H -1.077 0.137 3.934", "H -3.013 -0.710 2.757", "H -2.385 1.612 2.505", "H 1.206 -1.241 2.844", "H -0.740 -2.623 2.572", "H 0.767 -2.385 0.704", "H 1.074 1.045 -3.414", "H -1.453 -0.751 0.627", "H -1.539 -2.041 -1.241", "H -3.026 -1.730 -0.914", "H 2.007 -0.267 -0.357", "H 2.415 0.658 1.012", "H 2.683 2.521 -3.074", "H 1.493 2.563 -2.084"], "intermediate 5": ["F 0.368 1.898 1.905", "Si 0.167 1.143 0.397", "F 0.993 2.413 -0.397", "F -1.304 1.926 0.158", "N -0.833 -0.300 1.350", "Si -1.886 0.261 2.702", "Si 0.220 -1.676 1.862", "O 2.029 -0.902 -1.622", "P 0.556 -0.658 -2.149", "O 0.697 0.133 -3.507", "O -0.195 -1.919 -2.402", "O -0.125 0.267 -1.122", "O -2.242 -2.064 -0.526", "O 1.642 0.221 0.619", "O 1.638 2.528 -3.020", "H -1.071 0.217 3.935", "H -2.990 -0.721 2.809", "H -2.438 1.604 2.469", "H 1.219 -1.233 2.849", "H -0.705 -2.613 2.555", "H 0.779 -2.368 0.690", "H 1.100 1.055 -3.392", "H -1.458 -0.727 0.634", "H -1.567 -2.052 -1.245", "H -3.044 -1.702 -0.932", "H 2.111 -0.497 -0.691", "H 2.284 0.621 1.220", "H 2.603 2.586 -3.095", "H 1.450 2.560 -2.055"], "saddle 6": ["F 0.260 2.213 1.654", "Si 0.197 1.484 0.146", "F 0.773 2.771 -0.705", "F -1.424 1.777 0.118", "N -1.056 -0.745 1.682", "Si -1.917 0.032 2.974", "Si 0.185 -1.934 1.938", "O 2.007 -0.936 -1.503", "P 0.594 -0.616 -2.143", "O 0.880 0.070 -3.530", "O -0.240 -1.827 -2.356", "O -0.072 0.437 -1.225", "O -2.497 -1.853 -0.747", "O 1.566 0.567 0.528", "O 1.996 2.411 -3.217", "H -0.926 0.477 3.983", "H -2.866 -0.890 3.663", "H -2.703 1.182 2.478", "H 1.251 -1.358 2.792", "H -0.327 -3.144 2.645", "H 0.729 -2.379 0.638", "H 1.356 0.962 -3.457", "H -1.639 -0.976 0.863", "H -1.719 -1.850 -1.352", "H -3.123 -1.234 -1.149", "H 2.089 -0.454 -0.624", "H 2.009 0.787 1.359", "H 2.960 2.363 -3.115", "H 1.659 2.663 -2.335"], "the products' complex": ["F -2.890 -2.328 2.029", "Si -1.730 -1.454 1.288", "F -2.685 -0.055 1.493", "F -0.820 -2.889 1.084", "N 1.013 1.438 0.298", "Si 0.643 2.924 -0.533", "Si 2.369 1.133 1.345", "O -2.041 1.166 -0.807", "P -2.274 -0.269 -1.465", "O -1.225 -0.332 -2.609", "O -3.655 -0.489 -1.944", "O -1.812 -1.315 -0.388", "O 1.180 -0.484 -1.866", "O -0.502 -0.718 2.123", "O 1.341 -2.901 -0.628", "H 0.305 2.684 -1.956", "H -0.477 3.656 0.107", "H 1.866 3.762 -0.472", "H 3.559 1.787 0.751", "H 2.178 1.656 2.723", "H 2.591 -0.332 1.435", "H 1.278 -1.362 -1.414", "H 0.184 0.911 0.592", "H 1.233 0.181 -1.140", "H -0.221 -0.391 -2.315", "H -2.411 1.214 0.098", "H 0.282 -1.273 2.247", "H 0.589 -2.939 -0.002", "H 2.132 -2.977 -0.073"], "saddle 7": ["F -1.961 -1.406 0.728", "Si -1.479 -0.096 -0.244", "F -1.051 1.262 -1.182", "F -3.021 0.085 -0.729", "N -0.853 0.774 1.227", "Si -1.097 -0.025 2.833", "Si -1.163 2.559 1.209", "O 1.343 -2.060 0.328", "P 0.488 -2.318 -0.883", "O 1.163 -2.651 -2.174", "O -0.546 -3.514 -0.588", "O -0.435 -1.034 -1.127", "O 1.786 1.545 -1.581", "O 1.643 0.488 0.866", "O 2.505 -0.528 -3.232", "H -0.424 -1.335 2.846", "H -0.431 0.864 3.812", "H -2.537 -0.110 3.144", "H -2.469 2.831 0.580", "H -0.051 3.238 0.519", "H -1.208 2.977 2.627", "H 2.175 -0.395 -4.133", "H -1.136 -3.321 0.164", "H 0.815 1.590 -1.645", "H 2.043 0.813 -2.198", "H 0.377 0.681 1.060", "H 1.675 -0.503 0.690", "H 1.833 0.912 -0.022", "H 2.017 -1.322 -2.893"], "intermediate 6": ["F -1.064 -2.107 2.012", "Si -1.100 -0.703 1.101", "F -0.615 0.173 2.384", "F -2.699 -0.873 0.844", "N -1.195 0.974 0.096", "Si -1.744 2.407 1.058", "Si -2.044 0.827 -1.496", "O 2.050 -2.246 0.991", "P 1.071 -2.416 -0.132", "O 1.569 -2.425 -1.542", "O 0.229 -3.775 0.055", "O -0.029 -1.249 -0.025", "O 2.708 0.311 1.603", "O 1.447 1.628 -0.486", "O 1.716 0.020 -2.713", "H -2.207 3.420 0.082", "H -2.862 1.986 1.924", "H -0.595 2.920 1.825", "H -3.464 1.163 -1.263", "H -1.893 -0.545 -2.010", "H -1.420 1.812 -2.404", "H 2.568 0.075 -3.171", "H -0.202 -3.832 0.926", "H 2.474 -0.636 1.422", "H 2.238 0.533 2.421", "H -0.182 1.190 -0.137", "H 1.937 1.182 0.246", "H 1.619 1.077 -1.287", "H 1.691 -0.891 -2.323"], "saddle 8": ["F 1.208 -1.751 -0.544", "Si 1.124 -0.918 0.819", "F 0.559 -1.707 2.091", "F 2.697 -1.012 1.212", "N -1.217 -0.983 0.237", "Si -1.634 -2.471 -0.626", "Si -2.213 -0.541 1.632", "O -0.567 1.493 -1.068", "P 0.442 1.978 -0.063", "O 1.775 2.471 -0.759", "O 0.019 3.007 0.931", "O 0.937 0.677 0.778", "O 0.386 2.526 3.603", "O 2.772 0.771 -2.477", "O 0.262 0.145 -3.273", "H -1.174 -2.359 -2.026", "H -3.106 -2.671 -0.607", "H -0.997 -3.618 0.056", "H -2.490 -1.785 2.385", "H -1.492 0.431 2.478", "H -3.493 0.055 1.179", "H 2.186 1.819 -1.417", "H -0.067 1.687 3.770", "H 0.254 2.684 2.637", "H 3.203 0.026 -2.031", "H 1.920 0.409 -2.838", "H -1.178 -0.182 -0.420", "H -0.009 -0.781 -3.188", "H -0.107 0.599 -2.472"], "saddle 9": ["F -3.087 -1.841 -0.804", "Si -1.688 -1.043 -0.492", "F -0.948 -2.227 0.295", "F -1.230 -0.931 -2.025", "N -2.283 0.284 0.380", "Si -3.904 0.872 0.035", "Si -1.426 1.040 1.714", "O 0.314 -0.120 -0.161", "P 1.146 0.900 -1.127", "O -0.031 1.788 -1.754", "O 2.034 1.738 -0.259", "O 1.756 0.119 -2.248", "O 2.765 -2.318 -1.519", "O 3.573 0.533 1.615", "O 1.985 -1.621 1.027", "H -4.182 0.735 -1.413", "H -4.942 0.150 0.809", "H -3.941 2.306 0.408", "H -0.600 0.060 2.448", "H -0.610 2.199 1.288", "H -2.482 1.544 2.629", "H -0.333 2.512 -1.180", "H 2.208 -3.011 -1.905", "H 4.482 0.481 1.283", "H 2.389 -1.466 -1.859", "H 2.353 -2.014 0.198", "H 3.069 1.029 0.918", "H 0.954 -0.742 0.380", "H 2.659 -0.956 1.317"], "intermediate 7": ["F -2.224 -0.004 -2.246", "Si -0.777 0.609 -1.573", "F 0.740 1.162 -0.973", "F -0.316 1.105 -3.067", "N -1.637 1.675 -0.501", "Si -0.740 2.685 0.611", "Si -3.385 1.683 -0.532", "O 0.654 -2.353 3.663", "P 1.011 -1.867 2.315", "O -0.270 -1.340 1.554", "O 2.046 -0.688 2.389", "O 1.641 -3.011 1.430", "O 2.985 0.116 0.133", "O -0.328 -0.955 -1.098", "O 2.092 -2.245 -1.038", "H -1.727 3.451 1.414", "H 0.123 3.676 -0.077", "H 0.086 1.905 1.563", "H -3.974 0.373 -0.159", "H -3.848 2.672 0.475", "H -3.938 2.104 -1.842", "H -0.204 -1.187 0.568", "H 1.846 -2.774 0.468", "H 2.424 -0.348 1.496", "H 2.233 0.605 -0.264", "H 2.249 -2.895 -1.740", "H -0.980 -1.627 -1.356", "H 2.983 -0.726 -0.368", "H 1.237 -1.798 -1.245"], "saddle 10": ["F -2.981 1.314 0.076", "Si -1.448 1.656 -0.210", "F -0.526 1.564 1.099", "F -1.551 3.280 -0.265", "N -0.793 1.270 -1.718", "Si 0.422 2.343 -2.414", "Si -1.298 -0.082 -2.721", "O 0.337 -2.623 4.541", "P 0.483 -1.855 3.268", "O -0.752 -1.199 2.693", "O 1.616 -0.742 3.507", "O 1.112 -2.850 2.171", "O 2.246 0.565 1.256", "O -1.315 -0.698 0.215", "O 1.254 -1.557 -0.199", "H -0.193 3.426 -3.217", "H 1.278 1.512 -3.295", "H 1.230 2.928 -1.321", "H -2.650 -0.523 -2.316", "H -1.329 0.408 -4.120", "H -0.348 -1.215 -2.646", "H -1.100 -0.881 1.191", "H 1.200 -2.447 1.266", "H 1.847 -0.210 2.690", "H 1.989 -0.142 0.619", "H 1.514 -1.946 -1.048", "H -2.107 -1.226 0.029", "H 1.555 1.238 1.152", "H 0.304 -1.309 -0.283"], "saddle 11": ["F -2.683 0.334 0.728", "Si -1.644 -0.864 0.084", "F -2.329 -0.500 -1.411", "F -2.641 -2.130 0.455", "N -0.262 -1.643 -0.721", "Si 0.879 -2.550 0.217", "Si -0.130 -1.584 -2.449", "O 0.048 3.362 1.000", "P 0.585 2.009 0.401", "O 1.924 2.486 -0.261", "O 1.009 1.069 1.593", "O -0.390 1.332 -0.493", "O 3.389 0.479 -1.057", "O -0.743 -0.794 1.570", "O -2.460 2.927 1.595", "H 1.908 -1.718 0.898", "H 0.238 -3.419 1.235", "H 1.625 -3.453 -0.701", "H -0.124 -0.212 -3.009", "H -1.180 -2.364 -3.159", "H 1.174 -2.194 -2.829", "H 2.505 1.723 -0.591", "H 0.367 0.276 1.660", "H 3.018 0.067 -1.853", "H 3.339 -0.212 -0.375", "H -0.925 3.278 1.274", "H -1.291 -0.620 2.350", "H -2.642 2.919 2.547", "H -2.565 1.995 1.304"]}, "notes_on_the_results": {"doubts": ["For saddle 5: the surface is so flat that the vibrations don't confirm it as a saddle.", "Another path's highest level is nearly as low, and its barrier differs by over 10 kJ/mol. Which of the two is taken is uncertain.", "By ωB97M-V, the way into intermediate 7 is within 4 kJ/mol of the highest top still to be crossed, so it's uncertain whether that minimum is reached. With it the barrier is 48 kJ/mol."]}, "run_times": ["search by a learned potential (OrbMol-v2) plus a model of solvation (29 atoms): 697 s on 32 vCPUs (AMD EPYC).", "convergence of saddles, with the descents to their ends, by B3LYP-D4 in C-PCM water, in PySCF, 16 runs (29 atoms): 405 to 2,484 s each on 16 vCPUs (AMD EPYC, Intel Xeon).", "relaxation of the lowest candidates by B3LYP-D4 in C-PCM water, in PySCF, 9 runs (29 atoms): 398 to 769 s each on 16 vCPUs (AMD EPYC, Intel Xeon).", "vibrations by B3LYP-D4 in C-PCM water, in PySCF, 20 runs (29 atoms): 714 to 1,363 s each on 32 vCPUs (AMD EPYC, Intel Xeon).", "def2-TZVPD single points in PySCF, in four functionals in SMD water, and in ωB97M-V also in C-PCM and a vacuum, 21 runs (29 atoms): 660 to 1,206 s each on 8 vCPUs (AMD EPYC, Intel Xeon).", "search by a learned potential (OrbMol-v2) plus a model of solvation, 4 runs (11 to 16 atoms): 78 to 438 s each on 16 vCPUs (AMD EPYC, Intel Xeon).", "relaxation of the lowest candidates by B3LYP-D4 in C-PCM water, in PySCF, 5 runs (8 to 16 atoms): 53 to 437 s each on 4 vCPUs (AMD EPYC).", "vibrations by B3LYP-D4 in C-PCM water, in PySCF, 3 runs (11 to 16 atoms): 85 to 207 s each on 16 vCPUs (AMD EPYC, Intel Xeon).", "search by a learned potential (OrbMol-v2) plus a model of solvation, 2 runs (8 to 10 atoms): 133 to 161 s each on 4 vCPUs (AMD EPYC).", "vibrations by B3LYP-D4 in C-PCM water, in PySCF, 2 runs (8 to 10 atoms): 79 to 86 s each on 4 vCPUs (AMD EPYC).", "def2-TZVPD single points in PySCF, in four functionals in SMD water, and in ωB97M-V also in C-PCM and a vacuum, 5 runs (8 to 16 atoms): 84 to 262 s each on 4 vCPUs (AMD EPYC)."]}